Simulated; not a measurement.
{"formula": "CaLa3Rh2Si6", "space_group": "P6/mmm", "property": "optical response and colour of a metal", "method": {"name": "r²SCAN", "program": "dft", "known_error": "In our tests on 21 metals, its reflectance near 633 nm missed the measured one by 4 percentage points in the median, but by 19 to 28 in copper, TiN and AuAl₂, and in an earlier test by 38 in VN."}, "notes": ["The spectrum is that of independent particles, without local fields or spin–orbit coupling. The free electrons' damping isn't calculated, but taken as 0.1 eV. The transitions between bands are smeared by 0.1 eV, and their lifetimes, which would smooth peaks and dips, are left out.", "A reflectance is a flat surface's at normal incidence, and the colour is that of its mirror reflection in daylight. They and ε are means over polarisations. The film is free-standing and has that mean ε, and the sunlight is AM1.5G. The sphere is far smaller than the wavelength, and a value for a range is a mean over photon energy. The dip is the lowest clear local minimum from 390 to 750 nm, and its place is only rough.", "r²SCAN misplaces the f levels of La, so the transitions from or to them are unreliable.", "The lowest plasmon is taken as the first energy at which ε₁ rises through zero with an ε₂ under 2, or under 5 if that zero is sharp. The strongest peak of energy loss can lie far higher. Over 8 eV ε₁ often grazes zero, so the plasmon can be many eV wide, and another zero could have counted. Its energy hasn't been tested against measurement."], "values": {"unscreened_plasma_energy_of_free_electrons_eV": 2.8, "polarisation_of_plasmon_and_onset": "none, as they are those of the mean ε", "lowest_plasmon_eV": 13.83, "interband_onset_eV": null, "reflectance_percent": {"450 nm": 43, "550 nm": 48, "633 nm": 44, "650 nm": 46}, "permittivity_at_633_nm": {"ε1": 6.1, "ε2": 14}, "dip_in_reflectance": {"wavelength_nm": 420, "reflectance_percent": 42}, "interband_ε2": {"0.5 eV": 46, "0.75 eV": 21, "1 eV": 19, "1.25 eV": 18, "1.5 eV": 15, "2 eV": 14, "3 eV": 13, "5 eV": 10}, "colour_CIELAB": {"L*": 74, "a*": -4, "b*": 3, "C*": 5}, "sunlight_absorbed_by_an_opaque_piece_percent": 52, "daylight_through_a_10_nm_film_percent": 27, "width_of_hyperbolic_range_eV": 0.0, "absorption_of_a_small_sphere_in_water_um2_per_um3": {"400 to 700 nm": 14, "700 to 1350 nm": 6.0}, "mean_interband_ε2_from_800_to_2500_nm": 21}, "structure": {"cell": {"a": 8.271, "c": 4.341}, "sites": [["Ca", "1a", 0, 0, 0], ["La", "3f", 0.5, 0, 0], ["Rh", "2d", "1/3", "2/3", 0.5], ["Si", "6m", 0.1662, 0.3324, 0.5]], "relaxed_in": "r²SCAN", "starting_structure": "a calculated one, made by putting other elements into a structure from the Materials Project or the Crystallography Open Database and relaxing it with the learned potential PET-OMat"}, "ground_state": {"method": "r²SCAN", "program": "dft", "energy_above_hull_meV_per_atom": 28, "magnetic_order": "none"}, "notes_on_the_results": {"notes": ["The free electrons' plasma energy is 2.80 eV (2.8 across c and 2.9 along c). The mean ε₁ first rises through zero at 0.85 eV, but with an ε₂ of 20 that is too damped to count as a plasmon. The lowest zero that is sharp, or has little loss, is the plasmon at 13.83 eV.", "Up to 8 eV, the mean ε₂ of the transitions between bands has a local peak of 10 at 5.0 eV. It is already over 1 at 0.3 eV, the lowest energy that is looked at, so no onset is given. A clear window, in which it stays under 1 just above the plasmon, is looked for only where the plasmon lies under 5 eV.", "Between 0.5 and 5 eV, a small sphere of it in water absorbs with its most prominent peak at 4.12 eV, where its cross-section for each volume is 47 μm² per μm³ and ε is 0.11 + 6.9i for the polarisation that absorbs most. The sphere's plasmon needs ε₁ near −3.5 and a small ε₂.", "From 4.84 eV to 5.50 eV, ε₁ is negative for one polarisation and positive for another, and that is the widest of several such stretches. But to count as hyperbolic it has to be larger in size than ε₂ in both, and no such range is 0.05 eV wide. Within that stretch it comes nearest at 5.24 eV, where ε is −2.5 + 9.0i across c and 2.8 + 10i along c."]}, "run_times": {"this_property": ["r²SCAN single point with independent-particle optics (12 atoms, 270 k-points, 176 bands, k·p interpolation between the k-points): 97 s on 4 vCPUs (AMD EPYC)."]}}